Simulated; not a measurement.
{"formula": "NiAlAm3S7", "space_group": "P6_3", "property": "orbital make-up of the electronic states", "method": {"name": "r²SCAN, with Löwdin's projections of the states", "program": "our DFT code", "known_error": "In our tests on 61 crystals, our DFT code and VASP agreed within 0.05 eV on a centre and 1 point on a share nine times in ten, but another choice of orbitals often changes a share by 10 to 60% of itself, and typically moves a centre by 0.1 eV, or by 0.3 for an early metal's d and 0.7 for a metal's p."}, "notes": ["Our DFT code projects the states on free atoms' orbitals, made orthogonal by Löwdin's method, and our own script averages over energy, so counts and shares are approximate.", "A shell's centre is the mean energy of the middle 80% of its filled states, over all its element's atoms, and its marks are the means around their 10% and 90% points. Its count includes its share of the bonds, so a formally empty shell has one too.", "Energies are from the valence-band top, and states are counted down to −12 eV, or −17 for Al 3p, Am 6d and S 3p. A shell may have gaps between its marks, so its centre is a mean and needn't be a level. Weight in a distant band can pull a mark far out, and the centre too.", "In reality the 5f states of Am are much changed by spin–orbit coupling and by correlation, which are left out, so their figures are only a rough guide.", "The shares of the highest filled and the lowest empty state are means over any states that are degenerate with them. Those within 0.3 eV can differ, since a flatter band nearby can outweigh that state.", "The rest of the states lies in shells that aren't named, such as most elements' outer s, or in no orbital, as between the atoms. Most metals' empty p shells aren't projected on, so their neighbours' counts and shares take in part of that weight.", "The d shell of Am is wide enough to take in part of the neighbours' states, so its weight in the filled states can be too high.", "The remaining notes are on the crystal's structure and ground state.", "Nearly all the compounds of Am from which the hull is built are copies of like elements' compounds, so a missing competing phase is likelier than usual.", "A partly filled 5f shell has several states in r²SCAN, and a calculation can end in one that is up to 0.1 eV per atom above the lowest, with another gap and another ranking of the magnetic orders. In our tests against measurement, r²SCAN bound trivalent americium too weakly, by about 0.8 eV for each Am atom, and tetravalent by 0.4. So it can make americium divalent where it really isn't.", "The ground state's moments on americium are the spins alone, without the orbital moments that spin–orbit coupling brings. In trivalent americium, the usual kind, the orbital moment cancels the spin, so americium may really have no moment.", "r²SCAN puts the filled 5f levels of americium too high and the empty ones too low, so the real gap may be much wider than r²SCAN's.", "With spin–orbit coupling a gap in r²SCAN is usually too narrow, so it needn't be nearer the real one than the gap without.", "r²SCAN can choose the wrong magnetic order, or give one to a crystal that really has none."], "caution": "The crystal's structure or ground state is in some doubt; see the notes after the results.", "values": {"filled_shells": {"Ni 3d": {"electrons_per_atom": 8.5, "centre_eV": -2.57, "lower_mark_eV": -4.5, "upper_mark_eV": -1.1}, "Al 3p": {"electrons_per_atom": 1.6, "centre_eV": null, "lower_mark_eV": null, "upper_mark_eV": -2.3}, "Am 6d": {"electrons_per_atom": 1.9, "centre_eV": null, "lower_mark_eV": null, "upper_mark_eV": -1.5}, "Am 5f": {"electrons_per_atom": 6.4, "centre_eV": -0.82, "lower_mark_eV": -1.9, "upper_mark_eV": -0.3}, "S 3p": {"electrons_per_atom": 4.6, "centre_eV": -2.8, "lower_mark_eV": -4.8, "upper_mark_eV": -1.1}}, "shares_within_0.3_eV_of_the_valence_band_top_percent": {"Am 5f": 71, "S 3p": 21, "Am 6d": 3, "Ni 3d": 2, "the rest": 2}, "shares_within_0.3_eV_of_the_conduction_band_bottom_percent": {"Am 5f": 68, "S 3p": 25, "Am 6d": 3, "Ni 3d": 2, "the rest": 2}, "shares_of_the_highest_filled_state_percent": {"Am 5f": 58, "S 3p": 33, "Ni 3d": 3, "Am 6d": 3, "the rest": 2}, "shares_of_the_lowest_empty_state_percent": {"Am 5f": 73, "S 3p": 19, "Am 6d": 4, "Ni 3d": 2, "the rest": 2}, "other_spins_edge_below_the_valence_band_top_eV": 0.41, "other_spins_edge_above_the_conduction_band_bottom_eV": 0.92, "top_and_bottom_have_opposite_spins": false}, "structure": {"cell": {"a": 9.761, "c": 6.23}, "sites": [["Ni", "2a", 0, 0, 0], ["Al", "2b", "1/3", "2/3", 0.0904], ["Am", "6c", 0.1459, 0.3764, 0.661], ["S", "2b", "1/3", "2/3", 0.4501], ["S", "6c", 0.0937, 0.2229, 0.2603], ["S", "6c", 0.0935, 0.573, 0.9433]], "relaxed_in": "r²SCAN", "starting_structure": "a guess, made by putting other elements into another crystal's structure, with its cell estimated from like compounds, by learned potentials and a fit to DFT's volumes"}, "ground_state": {"method": "r²SCAN", "program": "our DFT code", "energy_above_hull_meV_per_atom": 18, "magnetic_order": "ferrimagnetic"}, "notes_on_the_results": {"notes": ["Part of Al 3p lies far down, among the s bands, which pull its lower mark down to −12.5 eV, and can pull its centre too, which comes out at −6.61 eV, so neither is given as a value.", "Part of Am 6d lies far down, among the s bands, which pull its lower mark down to −12.7 eV, and can pull its centre too, which comes out at −5.08 eV, so neither is given as a value.", "The remaining notes are on the crystal's structure and ground state.", "In its magnetic order, a distortion shifts atoms by up to 0.02 Å, which is averaged out in the structure that is given."]}, "run_times": {"this_property": ["Our DFT code, r²SCAN single point with density of states (24 atoms, 80 k-points, 441-point k-mesh for the density of states, spin-polarised): 6.7 min on 16 vCPUs (Intel Xeon)."]}}